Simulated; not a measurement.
{"material": "amorphous SiO₂/largely crystalline HfO₂ with an oxide layer of 75% Sn and 25% W", "family": "dipole layers between amorphous silica and largely crystalline hafnia", "design": {"dopant": "Sn", "codopant": "W", "share": 25}, "added_cations_1e14_per_cm2": {"Sn": 5.44, "W": 1.81}, "method": "Learned potentials made this structure. NEP89 quenched the two films, and PET-MAD relaxed them, and then, with every mass set to 25 u, melted the middle of the stack at 5000 K, held it at 3200 K for 4.5 ps, cooled it to 1400 K in 9 ps and then to 100 K, and relaxed it. r²SCAN at 500 eV (PAW, Γ point, dipole correction) then relaxed it for up to 12 steps, towards 0.12 eV/Å. Atoms tagged 0 stayed where the potentials put them, and those tagged 2 moved as one body. The undoped stacks' and crystalline oxides' values were calculated beforehand in the DFT code, with the same PAW files. A threshold shift is the vacuum step of a blank, which is the same stack with a layer of HfO₂, less this stack's.", "check_against_measurements": "This method missed its check: for six elements, differences between mean shifts were 0.32 V off, where 0.25 was allowed and predicting no change gives 0.44. That supports a large change's direction, and not its size. The other quantities are unchecked. No measured shift was compared for Sn. No measured shift was compared for W.", "limits": "There is no silicon channel, gate metal or fixed charge, and the layer was put at the interface by hand. The potentials have no explicit long-range electrostatics. PET-MAD's energies favour large dipoles more than r²SCAN's do, so it probably exaggerates differences between layers. The slab's free faces can set its gap. The melt's height is fixed by an assumed volume for each oxide, which the added thickness mostly repeats.", "note": "This is one small glass. Its step scatters from glass to glass by 0.6 to 1.2 V, depending on the layer, so only the mean of many is a prediction. A state's shares are as the DFT code divides it among the atoms, and another division would give other shares.", "zero_of_the_shifts": "The blank only adds HfO₂ to HfO₂, which should shift nothing, yet its vacuum step lies 0.26 ± 0.05 V from that of the stack with no layer, for an unknown cause. So the zero of these shifts is unsure by about that much, and those from the blank were mostly more negative than the measured ones. This layer's mean shift is negative from the blank and positive from the stack with no layer, so the calculation doesn't show which way it moves a threshold.", "threshold_shift_of_all_cells_V": {"mean": -0.111, "standard_error": 0.076, "cells": 116, "mean_from_the_stack_with_no_layer": 0.153}, "r2SCAN": {"vacuum_step_hafnia_less_silica_eV": -0.86, "slab_gap_eV": 0.691, "highest_filled_state_shares": {"O": 0.95, "Si": 0.0, "Hf": 0.05, "W": 0.0, "Sn": 0.0}, "lowest_empty_state_shares": {"O": 0.54, "Si": 0.04, "Hf": 0.0, "W": 0.0, "Sn": 0.41}, "threshold_shift_V": -0.66, "largest_force_left_eV_per_angstrom": 1.964, "dopants": {"Sn": {"effective_coordination_number": 4.47, "oxygen_bond_angstrom": 2.022, "share_of_its_oxygens_on_Si": 0.43, "share_of_its_oxygens_on_Hf": 0.43}, "W": {"effective_coordination_number": 4.12, "oxygen_bond_angstrom": 1.801, "share_of_its_oxygens_on_Si": 0.22, "share_of_its_oxygens_on_Hf": 0.67}}, "Si_O_Si_bridges": 42, "oxygens_on_one_Si": 12, "O_O_bonds": 0}, "structure_from_the_learned_potentials": {"cell_angstrom": [10.5, 10.5, 30.0], "elements": "O Si O Si O O O Si O O Si Si O O Si Si O Si O Si O O O O O O Si O O Si Si O Si O O O O O O O O O Si O Si Si Si Si O O O O O O O O Si Si O O O O Si Si O O Si O O O O Si O O Hf O Hf O O O O O O O Hf Hf O Hf O O O O O O O O O O O Hf O Hf O O O Hf Hf O Hf O Hf O O O O Hf O O O O O Hf Hf Hf O Hf O Hf O O O O O Hf Hf O Hf Hf Hf O Hf O Hf O O W O O Sn O O O O O Sn W Sn Sn O O O O O O O Sn O O Sn O", "tags": "10011010111001110001011000111001110010000001100101111000100010110011111012112111111111122212211122222221211122212221212122211111222121122221112211111111111111111111111111", "positions_angstrom": [[6.607, 1.798, 12.157], [8.084, 5.656, 6.692], [2.458, 1.23, 7.888], [1.971, 0.071, 11.826], [3.892, 5.677, 9.886], [4.621, 7.228, 5.597], [2.527, 3.236, 9.893], [8.967, 0.831, 7.277], [6.601, 6.321, 15.451], [5.381, 7.982, 10.372], [3.505, 0.811, 14.007], [7.81, 8.662, 6.894], [7.625, 8.585, 8.527], [8.394, 6.81, 10.691], [3.371, 4.376, 10.746], [6.436, 9.033, 9.672], [8.011, 5.58, 8.321], [2.859, 3.557, 5.859], [8.404, 7.239, 6.365], [8.578, 6.814, 12.307], [5.014, 1.647, 7.335], [2.528, 5.042, 14.996], [1.234, 0.649, 10.49], [6.356, 9.006, 6.262], [0.539, 3.223, 8.057], [4.599, 8.04, 8.061], [6.082, 2.963, 11.15], [9.456, 4.438, 10.223], [7.189, 7.054, 13.049], [5.016, 5.669, 6.011], [3.93, 6.607, 8.487], [6.816, 9.751, 11.125], [1.245, 7.378, 9.362], [2.49, 4.814, 12.015], [9.648, 1.973, 6.328], [4.716, 5.544, 7.589], [3.158, 9.516, 11.537], [10.43, 6.488, 9.045], [6.643, 5.344, 5.927], [5.637, 10.237, 8.85], [2.336, 6.854, 8.245], [2.965, 3.714, 7.471], [6.07, 1.26, 8.482], [4.632, 3.57, 11.409], [6.295, 7.448, 14.325], [10.417, 3.417, 6.538], [4.815, 8.59, 6.531], [9.708, 9.59, 12.358], [9.85, 0.458, 8.571], [9.545, 9.694, 10.761], [8.694, 0.158, 13.046], [2.58, 1.267, 12.735], [1.589, 7.183, 10.9], [3.967, 4.629, 5.264], [7.546, 1.38, 7.835], [0.984, 8.976, 9.136], [8.04, 1.645, 12.91], [3.644, 0.997, 6.746], [3.87, 9.921, 6.316], [9.304, 4.615, 6.307], [6.817, 8.88, 15.041], [1.226, 3.705, 5.556], [9.054, 5.855, 9.532], [8.759, 4.097, 11.632], [8.76, 9.914, 6.489], [3.258, 1.998, 5.5], [0.156, 10.206, 9.704], [4.892, 7.801, 13.586], [6.038, 2.32, 9.672], [7.154, 4.167, 11.343], [0.758, 9.901, 12.715], [2.073, 2.758, 8.423], [8.672, 3.309, 17.178], [3.212, 9.052, 22.914], [8.575, 3.635, 19.168], [10.275, 7.641, 19.226], [1.459, 7.938, 23.199], [4.238, 6.888, 16.769], [1.474, 10.394, 20.899], [5.001, 7.665, 21.077], [10.287, 2.366, 19.103], [0.208, 2.48, 14.861], [5.016, 2.402, 21.09], [1.484, 7.657, 21.097], [3.224, 1.072, 20.597], [3.16, 6.323, 20.603], [5.01, 10.415, 20.79], [10.21, 0.025, 24.302], [8.459, 4.122, 24.728], [4.958, 4.122, 24.736], [1.712, 1.144, 17.09], [8.461, 1.317, 24.677], [1.462, 9.376, 24.726], [10.256, 10.161, 19.041], [9.501, 8.045, 12.829], [6.698, 2.39, 19.099], [10.209, 9.052, 22.913], [8.458, 9.374, 24.728], [4.959, 6.565, 24.678], [3.211, 5.272, 24.304], [10.207, 1.275, 22.718], [3.212, 0.022, 24.305], [1.456, 6.566, 24.671], [8.483, 2.42, 21.003], [1.456, 1.318, 24.675], [10.254, 1.052, 20.605], [10.208, 6.185, 20.6], [7.438, 0.75, 16.586], [6.71, 0.023, 24.304], [3.212, 3.802, 22.913], [8.458, 2.687, 23.202], [8.517, 10.399, 20.88], [6.706, 3.803, 22.915], [3.211, 1.276, 22.722], [4.96, 9.373, 24.732], [1.414, 3.695, 19.332], [6.704, 6.526, 22.722], [3.202, 7.763, 19.224], [6.707, 9.054, 22.912], [10.23, 4.879, 19.044], [10.209, 6.525, 22.718], [8.458, 7.938, 23.202], [6.708, 5.271, 24.306], [1.491, 8.956, 19.426], [4.945, 5.131, 20.503], [8.673, 8.97, 19.399], [8.203, 8.554, 17.385], [4.851, 9.001, 19.327], [1.462, 4.124, 24.728], [3.211, 6.526, 22.721], [4.963, 1.316, 24.68], [6.986, 5.024, 18.736], [8.461, 6.564, 24.672], [9.063, 1.975, 15.872], [6.703, 6.273, 20.551], [10.211, 3.8, 22.913], [4.96, 7.935, 23.203], [1.461, 2.687, 23.201], [10.21, 5.272, 24.301], [8.315, 7.68, 20.975], [6.776, 1.008, 20.599], [1.724, 3.814, 17.177], [4.959, 2.685, 23.205], [6.708, 1.277, 22.72], [8.403, 5.133, 20.777], [6.889, 9.598, 16.738], [3.564, 2.115, 14.966], [7.864, 2.248, 14.385], [5.05, 3.528, 19.271], [6.848, 10.004, 19.02], [4.853, 0.092, 13.552], [6.241, 7.39, 18.85], [9.15, 5.319, 12.674], [2.762, 5.27, 18.896], [5.059, 9.169, 12.071], [1.268, 10.251, 16.2], [5.984, 6.043, 17.296], [3.064, 5.344, 16.915], [10.029, 0.009, 15.838], [3.272, 2.58, 19.201], [1.468, 8.834, 17.243], [2.519, 10.209, 14.847], [9.123, 2.608, 12.126], [1.473, 2.408, 21.053], [5.182, 9.431, 17.232], [2.118, 6.63, 12.783], [4.839, 4.305, 17.376], [3.182, 10.22, 19.077], [1.925, 3.174, 15.283], [1.452, 5.09, 20.925]]}, "structure_after_r2SCAN": {"cell_angstrom": [10.5, 10.5, 30.0], "elements": "O Si O Si O O O Si O O Si Si O O Si Si O Si O Si O O O O O O Si O O Si Si O Si O O O O O O O O O Si O Si Si Si Si O O O O O O O O Si Si O O O O Si Si O O Si O O O O Si O O Hf O Hf O O O O O O O Hf Hf O Hf O O O O O O O O O O O Hf O Hf O O O Hf Hf O Hf O Hf O O O O Hf O O O O O Hf Hf Hf O Hf O Hf O O O O O Hf Hf O Hf Hf Hf O Hf O Hf O O W O O Sn O O O O O Sn W Sn Sn O O O O O O O Sn O O Sn O", "tags": "10011010111001110001011000111001110010000001100101111000100010110011111012112111111111122212211122222221211122212221212122211111222121122221112211111111111111111111111111", "positions_angstrom": [[6.649, 1.787, 12.032], [8.084, 5.656, 6.692], [2.458, 1.23, 7.888], [1.949, -0.028, 11.835], [3.899, 5.71, 9.931], [4.621, 7.228, 5.597], [2.519, 3.253, 9.899], [8.967, 0.831, 7.277], [6.703, 6.238, 15.136], [5.324, 8.066, 10.388], [3.599, 1.158, 13.745], [7.81, 8.662, 6.894], [7.625, 8.585, 8.527], [8.36, 6.883, 10.64], [3.418, 4.338, 10.722], [6.448, 9.042, 9.654], [8.011, 5.58, 8.321], [2.859, 3.557, 5.859], [8.404, 7.239, 6.365], [8.462, 6.888, 12.266], [5.014, 1.647, 7.335], [2.492, 5.898, 14.432], [1.271, 0.55, 10.479], [6.356, 9.006, 6.262], [0.539, 3.223, 8.057], [4.599, 8.04, 8.061], [6.113, 2.982, 11.088], [9.472, 4.513, 10.235], [6.993, 7.243, 12.825], [5.016, 5.669, 6.011], [3.93, 6.607, 8.487], [6.88, 9.784, 11.085], [1.248, 7.375, 9.391], [2.608, 4.827, 12.054], [9.648, 1.973, 6.328], [4.716, 5.544, 7.589], [3.093, 9.273, 11.781], [10.43, 6.488, 9.045], [6.643, 5.344, 5.927], [5.637, 10.237, 8.85], [2.336, 6.854, 8.245], [2.965, 3.714, 7.471], [6.07, 1.26, 8.482], [4.652, 3.548, 11.406], [6.18, 7.461, 14.217], [10.417, 3.417, 6.538], [4.815, 8.59, 6.531], [9.68, 9.615, 12.385], [9.85, 0.458, 8.571], [9.556, 9.678, 10.78], [8.696, 0.236, 13.029], [2.657, 1.298, 12.416], [1.626, 7.152, 10.984], [3.967, 4.629, 5.264], [7.546, 1.38, 7.835], [0.984, 8.976, 9.136], [8.084, 1.727, 12.781], [3.644, 0.997, 6.746], [3.87, 9.921, 6.316], [9.304, 4.615, 6.307], [6.6, 8.883, 14.913], [1.226, 3.705, 5.556], [9.036, 5.896, 9.527], [8.743, 4.151, 11.615], [8.76, 9.914, 6.489], [3.258, 1.998, 5.5], [0.134, 10.193, 9.7], [4.674, 7.71, 13.37], [6.008, 2.389, 9.603], [7.141, 4.208, 11.295], [0.739, 9.905, 12.777], [2.073, 2.758, 8.423], [8.74, 3.641, 16.904], [3.399, 9.392, 22.598], [8.752, 3.979, 18.911], [10.479, 7.972, 18.916], [1.646, 8.278, 22.883], [4.516, 7.262, 16.239], [1.632, 10.737, 20.633], [5.198, 8.004, 20.752], [10.471, 2.712, 18.762], [0.261, 3.083, 14.45], [5.181, 2.764, 20.758], [1.668, 7.97, 20.781], [3.381, 1.45, 20.3], [3.322, 6.66, 20.285], [5.226, 10.78, 20.465], [10.397, 0.365, 23.986], [8.646, 4.462, 24.412], [5.145, 4.462, 24.42], [1.928, 1.612, 16.955], [8.648, 1.656, 24.361], [1.649, 9.716, 24.41], [10.459, 10.507, 18.714], [9.412, 8.078, 12.84], [6.864, 2.712, 18.776], [10.396, 9.392, 22.597], [8.646, 9.714, 24.412], [5.146, 6.905, 24.362], [3.398, 5.612, 23.988], [10.394, 1.615, 22.402], [3.399, 0.361, 23.989], [1.644, 6.906, 24.355], [8.668, 2.754, 20.674], [1.643, 1.658, 24.359], [10.428, 1.386, 20.29], [10.398, 6.511, 20.291], [7.59, 0.947, 16.078], [6.897, 0.363, 23.988], [3.399, 4.142, 22.597], [8.645, 3.027, 22.886], [8.677, 10.726, 20.5], [6.893, 4.143, 22.599], [3.398, 1.615, 22.406], [5.147, 9.713, 24.416], [1.578, 4.037, 18.989], [6.891, 6.866, 22.406], [3.398, 8.106, 18.894], [6.894, 9.394, 22.596], [10.395, 5.221, 18.712], [10.396, 6.864, 22.402], [8.645, 8.278, 22.886], [6.895, 5.611, 23.99], [1.677, 9.301, 19.17], [5.078, 5.502, 20.109], [8.887, 9.286, 19.017], [8.367, 8.857, 17.024], [4.998, 9.354, 19.041], [1.65, 4.464, 24.412], [3.398, 6.865, 22.405], [5.15, 1.656, 24.364], [7.177, 5.362, 18.472], [8.648, 6.903, 24.356], [9.238, 2.378, 15.613], [6.893, 6.642, 20.253], [10.398, 4.14, 22.597], [5.147, 8.275, 22.887], [1.648, 3.026, 22.885], [10.398, 5.612, 23.985], [8.47, 8.022, 20.603], [6.967, 1.348, 20.295], [1.986, 4.322, 16.535], [5.146, 3.025, 22.889], [6.895, 1.617, 22.404], [8.592, 5.469, 20.492], [6.948, 9.889, 16.542], [3.58, 2.656, 14.403], [7.952, 2.528, 14.148], [5.235, 3.849, 18.964], [7.048, 10.338, 18.577], [4.93, 0.316, 13.367], [6.384, 7.742, 18.476], [9.019, 5.396, 12.665], [2.736, 5.743, 18.49], [5.138, 9.315, 12.033], [1.484, 10.729, 16.068], [6.183, 6.328, 17.03], [3.216, 5.866, 16.577], [10.268, 0.514, 15.63], [3.429, 2.984, 18.872], [1.65, 9.227, 17.003], [2.721, 10.624, 14.703], [9.159, 2.622, 11.923], [1.646, 2.756, 20.704], [5.205, 9.904, 16.988], [2.734, 6.699, 12.586], [4.929, 4.731, 17.127], [3.34, 10.585, 18.831], [2.0, 3.864, 14.588], [1.646, 5.388, 20.591]]}, "run_times": ["melt and quench of 2 cells with the learned potential PET-MAD, 64 runs (170 atoms): 2,104 to 5,144 s each on 4 vCPUs (AMD EPYC, Intel Xeon).", "r²SCAN relaxation, 128 runs (170 atoms): 124 to 938 s each on 16 vCPUs (AMD EPYC, Intel Xeon).", "HSE06 single point, 3 runs (170 atoms): 432 to 1,078 s each on 16 vCPUs (AMD EPYC, Intel Xeon)."]}